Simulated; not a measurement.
{"formula": "SrMnSbF", "space_group": "P4/nmm", "property": "magnetic ordering temperature, exchange couplings and magnons", "method": {"name": "r²SCAN linear response, with a classical Monte Carlo", "program": "The DFT code and UppASD 6.0.2"}, "notes": ["The spins are turned slightly, with all the electrons free to relax, and the energy is mapped on E = −Σ J e·e over pairs of unit vectors, so a positive J favours parallel spins.", "The Curie–Weiss temperature is much rougher than an ordering temperature, and can have the wrong sign where couplings compete.", "A coupling's neighbours are the number of such pairs that an atom of its first site has, on average.", "With the same couplings, quantum spins S would have mean-field and Curie–Weiss temperatures (S + 1)/S times as large as these classical ones.", "The values leave out spin–orbit coupling.", "The remaining notes are on the crystal's structure and ground state.", "r²SCAN can choose the wrong magnetic order, or give one to a crystal that really has none."], "caution": "Some of these results are doubtful; see the notes after them.", "values": {"neel_temperature_K": 147, "mean_field_temperature_K": 746, "curie_weiss_temperature_K": -1920, "model_keeps_the_order": true, "magnon_bandwidth_meV": 86, "fastest_magnon_speed_km_per_s": 23, "mean_spins_with_what_they_induce_μB": {"Mn": 4.58}, "chief_couplings": [{"pair": "Mn–Mn", "distance_Å": 3.06, "neighbours": 4, "spins": "opposed", "J_meV": -85.8}, {"pair": "Mn–Mn", "distance_Å": 4.32, "neighbours": 4, "spins": "parallel", "J_meV": -40.7}, {"pair": "Mn–Mn", "distance_Å": 6.11, "neighbours": 4, "spins": "parallel", "J_meV": 2.1}]}, "structure": {"origin_choice": 2, "cell": {"a": 4.321, "c": 9.477}, "sites": [["Sr", "2c", 0.25, 0.25, 0.3638], ["Mn", "2a", 0.75, 0.25, 0], ["Sb", "2c", 0.25, 0.25, 0.8222], ["F", "2b", 0.75, 0.25, 0.5]], "relaxed_in": "r²SCAN", "starting_structure": "a calculated one from the Materials Project"}, "ground_state": {"method": "r²SCAN", "program": "dft", "energy_above_hull_meV_per_atom": 0, "magnetic_order": "antiferromagnetic"}, "notes_on_the_results": {"notes": ["In this calculation it is an insulator.", "All of one atom's couplings add up to: Mn +193 meV. In such a sum each counts as positive where it favours this order. The model fades them out between 7 and 14 Å, and each sum is of the faded ones, though the chief couplings are given whole. In the model, parallel spins lie 345 meV per spin above this order, with the structure held.", "This order isn't quite stable in the model, but cooling it in UppASD finds nothing that is lower by a thousandth of its energy.", "In one direction its order has next to no stiffness, since its layers or chains are hardly coupled or since couplings cancel, and a lone layer or chain of such spins never quite orders. So the Monte Carlo's figure is only an estimate: the temperature at which the order spreads across the finite sample that was simulated, or across one of its layers. Whether and where the real crystal orders would depend on its anisotropy and on quantum fluctuations, which are left out. Couplings that oppose this order cancel 46% of those that favour it. The Monte Carlo's figure is sensitive to errors in that share.", "The magnons are from linear spin-wave theory without anisotropy. The long waves' speed in the slowest direction couldn't be settled.", "The response is on a k-mesh of 144 points, with a smearing of 0.05 eV.", "For Cr, Mn, Fe and Ni, r²SCAN's couplings are usually too strong (judging by Alaei et al., arXiv:2504.15764). Classical spins order too low, which partly hides that in the temperature.", "The remaining notes are on the crystal's structure and ground state.", "Without a U, the gap in r²SCAN of a compound with moments on an open d shell can be several times too narrow."]}, "run_times": {"this_property": ["r²SCAN single point (8 atoms, 100 k-points, spin-polarised, light settings): 10 s on 4 vCPUs (AMD EPYC).", "r²SCAN single point with exchange couplings (8 atoms, 144 k-points, spin-polarised): 5.9 min on 16 vCPUs (Intel Xeon).", "UppASD, classical Heisenberg Monte Carlo temperature scan with the model's ground state and spin waves (2 spins and 142 couplings per cell, supercells of some thousands of spins): 7.0 min on 2 vCPUs (AMD EPYC).", "UppASD, classical Heisenberg Monte Carlo temperature scan with the model's ground state and spin waves, repeated with runs 16 times as long (2 spins and 142 couplings per cell, supercells of some thousands of spins): 42 min on 4 vCPUs (AMD EPYC).", "Together these used 4.6 vCPU-hours."]}}